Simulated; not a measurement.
{"formula": "BaCaLa2", "space_group": "P4mm", "property": "a calculation that gave no result", "of": {"calculation": "magnetocrystalline anisotropy", "settings": {"functional": "r2SCAN", "self-consistent": false}}, "method": {"name": "magnetocrystalline anisotropy, for the crystal as relaxed in r²SCAN", "program": "dft"}, "notes": ["The remaining notes are on the crystal's structure and ground state.", "r²SCAN can give a metal moments that are too large, or that the real one lacks, and can choose the wrong order."], "caution": "The crystal's structure or ground state is in some doubt; see the notes after the results.", "structure": {"cell": {"a": 3.918, "c": 11.7}, "sites": [["Ba", "1a", 0, 0, 0], ["Ca", "1b", 0.5, 0.5, 0.2863], ["La", "1a", 0, 0, 0.5254], ["La", "1b", 0.5, 0.5, 0.7306]], "relaxed_in": "r²SCAN", "starting_structure": "a calculated one from the Alexandria database"}, "ground_state": {"method": "r²SCAN", "program": "dft", "energy_above_hull_meV_per_atom": 59, "magnetic_order": "antiferromagnetic", "kind_of_order_is_decided_in_this_method": false}, "notes_on_the_results": {"notes": ["The anisotropy is not settled, since the spins' response to spin–orbit coupling could not be solved.", "The remaining notes are on the crystal's structure and ground state.", "The magnetic order is undecided, since the lowest states are too close to rank with confidence."]}, "run_times": {"this_calculation": ["r²SCAN single point with force-theorem magnetic anisotropy, stopped by an error, 2 runs (8 atoms, 98 k-points, spin-polarised): 1.9 to 2.2 min each on 16 vCPUs (AMD EPYC)."]}}